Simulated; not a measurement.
{"formula": "K6Br5", "space_group": "C2/m", "property": "orbital make-up of the electronic states", "method": {"name": "r²SCAN+rVV10, with Löwdin's projections of the states", "program": "our DFT code", "known_error": "In our tests on 61 crystals, our DFT code and VASP agreed within 0.05 eV on a centre and 1 point on a share nine times in ten, but another choice of orbitals often changes a share by 10 to 60% of itself, and typically moves a centre by 0.1 eV, or by 0.3 for an early metal's d and 0.7 for a metal's p."}, "notes": ["Our DFT code projects the states on free atoms' orbitals, made orthogonal by Löwdin's method, and our own script averages over energy, so counts and shares are approximate.", "A shell's centre is the mean energy of the middle 80% of its filled states, over all its element's atoms, and its marks are the means around their 10% and 90% points. Its count includes its share of the bonds, so a formally empty shell has one too.", "Energies are from the valence-band top, and states are counted down to −17 eV. A shell may have gaps between its marks, so its centre is a mean and needn't be a level. Weight in a distant band can pull a mark far out, and the centre too.", "The shares of the highest filled and the lowest empty state are means over any states that are degenerate with them. Those within 0.3 eV can differ, since a flatter band nearby can outweigh that state.", "These states are calculated without spin–orbit coupling, which would split Br 4p.", "The remaining notes are on the crystal's structure and ground state.", "r²SCAN+rVV10 can choose the wrong magnetic order, or give one to a crystal that really has none."], "caution": "Some of these results are doubtful; see the notes after them.", "values": {"filled_shells": {"K 3p": {"electrons_per_atom": 5.9, "centre_eV": -15.71, "lower_mark_eV": -15.8, "upper_mark_eV": -15.6}, "Br 4p": {"electrons_per_atom": 5.8, "centre_eV": -4.72, "lower_mark_eV": -5.1, "upper_mark_eV": -4.4}}, "shares_within_0.3_eV_of_the_valence_band_top_percent": {"Br 4p": 7, "the rest": 93}, "shares_within_0.3_eV_of_the_conduction_band_bottom_percent": {"Br 4p": 6, "the rest": 94}, "shares_of_the_highest_filled_state_percent": {"Br 4p": 8, "the rest": 92}, "shares_of_the_lowest_empty_state_percent": {"Br 4p": 6, "the rest": 94}}, "structure": {"cell": {"a": 8.026, "b": 13.897, "c": 8.026, "beta": 109.5}, "sites": [["K", "4i", 0.2515, 0, 0.7501], ["K", "8j", 0.2514, 0.1658, 0.2514], ["Br", "2a", 0, 0, 0], ["Br", "4g", 0, 0.332, 0], ["Br", "4h", 0, 0.1664, 0.5]], "relaxed_in": "r²SCAN+rVV10", "starting_structure": "a calculated one from the Alexandria database"}, "ground_state": {"method": "r²SCAN+rVV10", "program": "our DFT code", "energy_above_hull_meV_per_atom": 36, "magnetic_order": "antiferromagnetic"}, "notes_on_the_results": {"notes": ["The highest energy at which K 3p holds most of the states is −15.46 eV, and the next band begins 10.10 eV above that.", "The rest of the states lies in shells that aren't named, such as most elements' outer s, or in no orbital, as between the atoms. At the valence-band top and conduction-band bottom it is so large that the named shells are a poor description. Most metals' empty p shells aren't projected on, so their neighbours' counts and shares take in part of that weight.", "The remaining notes are on the crystal's structure and ground state.", "Each spin is spread over several atoms or lies between them. The spin density's absolute value adds up to 0.92 μB per formula unit, and the moments within atomic spheres, without their signs, to 0.10. The state that counts as parallel spins has a net moment of 1.00 μB per formula unit."]}, "run_times": {"this_property": ["Our DFT code, r²SCAN+rVV10 single point with density of states (22 atoms, 36 k-points, 252-point k-mesh for the density of states, spin-polarised): 2.5 min on 16 vCPUs (Intel Xeon)."]}}